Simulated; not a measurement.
{"formula": "NaLi2CuBr4", "space_group": "I-42m", "property": "point defect", "of": {"defect": "Na on Cu's site"}, "method": {"name": "HSE06 supercell at one k-point, with the atoms held where r²SCAN+rVV10 left them after a search in PBEsol, and corrected for its size", "program": "VASP 6.6.1, with our DFT code for the band gap and the permittivities, and pydefect 0.10.1 for the correction"}, "notes": ["Charges from +2 to −2 were calculated, in a supercell of 48 atoms whose images lie 11.1 Å apart. There, at one mean-value k-point, away from Γ, VASP relaxed twelve defect structures with PBEsol, and then, with r²SCAN+rVV10, the best at each charge that the defect held. A relaxation stops, often at its first step in the second functional, once it is predicted to gain under 4 meV more in the first or 8 meV in the second, and that gain is counted. One that runs out of steps may have up to 50 meV left. The size correction (after Kumagai and Oba) uses a static permittivity of 4.7.", "An electron that might trap itself beside it wasn't sought.", "The remaining notes are on the crystal's structure and ground state.", "r²SCAN binds monovalent Cu in halides too weakly against divalent Cu and the metal, by 0.3 to 0.5 eV for each Cu atom in our tests against measurement. So it makes the real CuCl, CuBr and CuI unstable, and halides with less Cu too stable.", "r²SCAN+rVV10 puts Cu's and Ag's filled d levels too high, so such a compound's gap is typically 1 to 2 eV too narrow, and can close."], "caution": "Some of these results are doubtful; see the notes after them.", "values": {"stable_charges": null, "transition_levels": null}, "structure": {"cell": {"a": 6.039, "c": 11.353}, "sites": [["Na", "2a", 0, 0, 0], ["Li", "4d", 0, 0.5, 0.25], ["Cu", "2b", 0, 0, 0.5], ["Br", "8i", 0.2263, 0.2263, 0.3675]], "relaxed_in": "r²SCAN+rVV10", "starting_structure": "a calculated one from the Alexandria database"}, "ground_state": {"method": "r²SCAN+rVV10", "program": "our DFT code", "energy_above_hull_meV_per_atom": 66, "magnetic_order": "none"}, "notes_on_the_results": {"notes": ["VASP then ran HSE06 on two of the defect's structures and on the perfect cell, with the atoms held. Those are the states that were stable in r²SCAN or might become so, and the hybrid hasn't tested any other charge. The valence-band top is the perfect cell's highest level, moved by r²SCAN's step from its k-point to the true top, and the gap of 4.0 eV is HSE06's by our DFT code.", "Its levels in HSE06 aren't settled, since the study in r²SCAN, with self-interaction taken out, traps a hole on it, and the hybrid binds it less than that study does, and by under 0.6 eV if at all, on a structure from that study.", "Counting from the valence-band top, the study from r²SCAN+rVV10's energies, in the same gap, has (+1/0) at 0.46 eV. That study's energy at a charge of +1 isn't plain r²SCAN's, whose self-interaction tends to spread a carrier. The trapped hole's energy is taken from its orbital, as calculated in the same structure without that carrier. Not all of that study's levels are settled.", "These further numbers aren't settled. A state at a charge of +1 isn't counted, since some of the charge is in a band. If it is counted, then by HSE06's own states, at +1 and 0, (+1/0) lies 0.06 eV above the valence-band top. The energy of so spread a hole depends on the cell. At its one k-point, the perfect crystal's highest filled level lies 0.01 eV below the valence-band top, and the hole gains up to 0.11 eV by exchange with itself."], "on_the_method": {"known_error": "This sort of defect wasn't checked systematically, but donors' levels deeper than 0.1 eV were 0.3 eV from measured ones on average, and anion vacancies' 0.5 eV."}}, "run_times": {"this_property": ["Our DFT code, r²SCAN single point, 2 runs (8 atoms): 10 s (75 k-points) and 13 s (200 k-points) on 4 vCPUs (Intel Xeon).", "Our DFT code, r²SCAN single point with band energies, 3 runs (8 atoms): from 11 s (75 k-points, bands at 3 k-points) to 16 s (75 k-points, bands at 49 k-points) on 4 vCPUs (Intel Xeon), summing to 40 s.", "Our DFT code, HSE06 single point (8 atoms, 75 k-points): 33 s on 16 vCPUs (Intel Xeon).", "Our DFT code, r²SCAN DFPT Γ-point phonons, permittivity and Born charges with their ground state (8 atoms, 75 k-points, further k-points of its own for the field's response): 25 s on 16 vCPUs (Intel Xeon).", "pydefect, finite-size charge corrections, 16 runs: 2 to 3 s each on 4 vCPUs (Intel Xeon), summing to 33 s.", "Its runs, timed or not, include those on the perfect crystal, and the semilocal search for the defect's structures."]}}